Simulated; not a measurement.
{"material": "amorphous SiO₂/largely crystalline HfO₂ with an oxide layer of 75% Sn and 25% La", "family": "dipole layers between amorphous silica and largely crystalline hafnia", "design": {"dopant": "Sn", "codopant": "La", "share": 25}, "added_cations_1e14_per_cm2": {"La": 1.81, "Sn": 5.44}, "method": "Learned potentials made this structure. NEP89 quenched the two films, and PET-MAD relaxed them, and then, with every mass set to 25 u, melted the middle of the stack at 5000 K, held it at 3200 K for 4.5 ps, cooled it to 1400 K in 9 ps and then to 100 K, and relaxed it. r²SCAN at 500 eV (PAW, Γ point, dipole correction) then relaxed it for up to 12 steps, towards 0.12 eV/Å. Atoms tagged 0 stayed where the potentials put them, and those tagged 2 moved as one body. The undoped stacks' and crystalline oxides' values were calculated beforehand in the DFT code, with the same PAW files. A threshold shift is the vacuum step of a blank, which is the same stack with a layer of HfO₂, less this stack's.", "check_against_measurements": "This method missed its check: for six elements, differences between mean shifts were 0.32 V off, where 0.25 was allowed and predicting no change gives 0.44. That supports a large change's direction, and not its size. The other quantities are unchecked. No measured shift was compared for Sn.", "limits": "There is no silicon channel, gate metal or fixed charge, and the layer was put at the interface by hand. The potentials have no explicit long-range electrostatics. PET-MAD's energies favour large dipoles more than r²SCAN's do, so it probably exaggerates differences between layers. The slab's free faces can set its gap. The melt's height is fixed by an assumed volume for each oxide, which the added thickness mostly repeats.", "note": "This is one small glass. Its step scatters from glass to glass by 0.6 to 1.2 V, depending on the layer, so only the mean of many is a prediction. A state's shares are as the DFT code divides it among the atoms, and another division would give other shares.", "zero_of_the_shifts": "The blank only adds HfO₂ to HfO₂, which should shift nothing, yet its vacuum step lies 0.26 ± 0.05 V from that of the stack with no layer, for an unknown cause. So the zero of these shifts is unsure by about that much, and those from the blank were mostly more negative than the measured ones. This layer's mean shift is negative from the blank and positive from the stack with no layer, so the calculation doesn't show which way it moves a threshold.", "threshold_shift_of_all_cells_V": {"mean": -0.218, "standard_error": 0.074, "cells": 124, "mean_from_the_stack_with_no_layer": 0.048}, "r2SCAN": {"vacuum_step_hafnia_less_silica_eV": -1.289, "slab_gap_eV": 3.178, "highest_filled_state_shares": {"Si": 0.0, "O": 0.95, "Hf": 0.03, "La": 0.01, "Sn": 0.01}, "lowest_empty_state_shares": {"Si": 0.02, "O": 0.62, "Hf": 0.05, "La": 0.02, "Sn": 0.29}, "threshold_shift_V": -0.255, "largest_force_left_eV_per_angstrom": 0.119, "dopants": {"La": {"effective_coordination_number": 5.1, "oxygen_bond_angstrom": 2.394, "share_of_its_oxygens_on_Si": 0.0, "share_of_its_oxygens_on_Hf": 0.82}, "Sn": {"effective_coordination_number": 4.55, "oxygen_bond_angstrom": 2.008, "share_of_its_oxygens_on_Si": 0.17, "share_of_its_oxygens_on_Hf": 0.61}}, "Si_O_Si_bridges": 46, "oxygens_on_one_Si": 4, "O_O_bonds": 0}, "structure_from_the_learned_potentials": {"cell_angstrom": [10.5, 10.5, 29.0], "elements": "Si O Si Si Si O O O O Si O O Si O O O O O Si O O Si O O Si Si O Si O Si O O O O Si O O Si O Si O O O Si Si O Si Si Si O Si O O O Si O O O O O O O O Si O O O O O Si O O Hf O Hf O O O O O O Hf O O O Hf Hf O Hf O O Hf Hf Hf O O Hf O Hf O O Hf Hf Hf O Hf O O O Hf O O Hf Hf Hf O O O O O O Hf O O Hf O O O O O O O O O O Hf O O Hf Hf O O O O O O O La O La O Sn Sn O Sn Sn Sn O O O O O O Sn O O O", "tags": "00001001110001000001110011011001110110111000011011000011100110111100100022121212221221212222211121112112212222112212212112211122222111111211111111111111111111111111111", "positions_angstrom": [[8.664, 9.329, 6.055], [10.185, 8.838, 5.994], [7.684, 6.596, 5.908], [7.259, 2.282, 8.334], [7.767, 8.09, 11.541], [2.057, 10.131, 5.976], [5.978, 1.662, 7.54], [2.691, 5.742, 11.231], [4.628, 7.497, 11.693], [2.801, 2.402, 8.898], [9.453, 3.037, 5.062], [3.985, 9.291, 7.452], [4.941, 5.082, 6.082], [10.086, 10.397, 9.617], [10.035, 4.465, 7.31], [1.264, 8.725, 8.04], [8.048, 9.364, 7.575], [1.68, 3.224, 8.108], [7.469, 8.053, 8.375], [3.894, 9.902, 12.331], [3.572, 7.339, 9.33], [2.279, 9.997, 12.086], [6.226, 5.941, 5.565], [8.746, 0.332, 5.445], [5.269, 4.352, 8.992], [3.993, 6.45, 10.636], [8.416, 2.32, 7.219], [9.188, 1.04, 10.408], [4.21, 3.144, 9.095], [5.539, 1.998, 5.995], [4.389, 0.881, 5.724], [0.465, 6.345, 12.552], [0.423, 7.928, 10.332], [7.856, 1.385, 9.54], [3.386, 0.126, 6.766], [2.132, 2.364, 10.389], [0.582, 4.628, 9.826], [2.026, 5.938, 5.929], [7.838, 4.498, 16.696], [5.027, 9.069, 11.526], [6.765, 3.72, 8.915], [6.88, 1.986, 5.072], [7.811, 8.13, 5.307], [4.512, 8.522, 8.753], [0.859, 4.606, 8.224], [10.04, 2.395, 10.663], [0.853, 3.308, 10.796], [1.22, 8.806, 6.418], [1.803, 5.392, 12.545], [5.104, 5.34, 10.254], [9.922, 4.499, 5.682], [8.8, 5.603, 5.286], [1.813, 5.718, 7.53], [5.887, 7.891, 8.234], [0.235, 7.821, 11.946], [1.133, 3.896, 12.298], [7.259, 6.692, 12.127], [4.932, 5.23, 7.685], [3.539, 5.602, 5.463], [1.984, 10.013, 10.467], [3.28, 1.671, 20.202], [0.9, 5.006, 5.165], [4.894, 9.525, 9.972], [0.811, 9.291, 9.533], [7.917, 8.075, 9.923], [9.228, 8.382, 12.216], [4.967, 3.49, 5.771], [1.839, 7.519, 5.676], [8.692, 0.582, 11.87], [8.409, 1.913, 5.648], [7.998, 6.759, 7.523], [3.024, 1.074, 8.009], [6.219, 5.242, 22.413], [7.33, 3.492, 22.122], [4.386, 10.432, 19.806], [10.052, 10.489, 21.925], [8.472, 7.077, 14.867], [7.661, 1.742, 23.936], [7.202, 9.202, 16.401], [4.852, 1.739, 23.888], [10.051, 3.484, 21.92], [3.554, 10.489, 23.511], [5.985, 8.756, 20.27], [2.082, 10.488, 22.119], [7.332, 10.494, 22.123], [2.043, 5.191, 18.336], [0.967, 1.739, 22.402], [5.85, 1.63, 20.237], [0.969, 8.739, 22.404], [2.41, 8.74, 23.934], [2.41, 1.742, 23.928], [8.807, 3.489, 23.509], [0.969, 5.238, 22.403], [6.85, 1.705, 18.501], [5.729, 3.501, 18.39], [3.213, 0.246, 18.149], [6.22, 8.743, 22.411], [1.881, 4.913, 16.273], [10.014, 7.132, 19.7], [9.095, 8.025, 17.814], [4.803, 10.492, 21.928], [4.775, 6.938, 19.76], [9.932, 3.673, 19.835], [8.806, 10.491, 23.511], [7.663, 5.24, 23.938], [9.952, 10.329, 19.828], [10.104, 1.74, 23.881], [4.853, 5.24, 23.887], [2.081, 6.989, 22.12], [6.216, 1.742, 22.412], [5.189, 6.867, 14.972], [8.676, 8.662, 20.138], [3.555, 6.988, 23.512], [3.552, 3.489, 23.511], [9.157, 8.592, 15.859], [10.05, 6.988, 21.921], [4.853, 8.739, 23.884], [0.744, 8.756, 20.242], [2.41, 5.239, 23.933], [6.327, 0.404, 14.18], [6.36, 6.933, 18.388], [8.809, 6.989, 23.512], [7.663, 8.745, 23.938], [0.578, 0.086, 18.216], [4.355, 3.418, 19.872], [5.991, 5.202, 20.32], [4.802, 6.989, 21.928], [10.105, 5.237, 23.878], [4.802, 3.489, 21.929], [2.082, 3.491, 22.116], [10.105, 8.734, 23.88], [1.333, 1.729, 16.105], [0.409, 1.797, 20.181], [8.269, 0.279, 18.764], [3.55, 8.544, 19.661], [7.3, 8.839, 18.6], [0.76, 5.218, 20.247], [7.331, 6.993, 22.128], [5.596, 10.386, 15.922], [7.141, 5.0, 18.538], [3.618, 10.034, 15.57], [9.416, 10.242, 14.742], [6.841, 4.436, 13.758], [3.475, 5.321, 19.858], [6.598, 9.192, 11.958], [8.191, 3.06, 19.113], [5.744, 10.326, 18.182], [2.191, 8.658, 17.721], [4.786, 3.9, 15.737], [0.045, 3.641, 15.76], [8.8, 5.484, 19.548], [6.697, 3.428, 15.433], [8.189, 0.839, 13.731], [1.429, 8.702, 12.627], [1.829, 1.673, 18.395], [3.744, 5.549, 15.577], [6.834, 6.353, 14.012], [0.819, 8.919, 15.76], [1.768, 0.646, 13.137], [2.698, 5.48, 13.844], [6.372, 1.694, 16.492], [3.548, 6.484, 17.507], [0.842, 6.808, 18.228], [1.708, 0.072, 15.048], [8.508, 2.522, 14.743], [0.406, 3.558, 18.073], [2.951, 3.32, 18.343]]}, "structure_after_r2SCAN": {"cell_angstrom": [10.5, 10.5, 29.0], "elements": "Si O Si Si Si O O O O Si O O Si O O O O O Si O O Si O O Si Si O Si O Si O O O O Si O O Si O Si O O O Si Si O Si Si Si O Si O O O Si O O O O O O O O Si O O O O O Si O O Hf O Hf O O O O O O Hf O O O Hf Hf O Hf O O Hf Hf Hf O O Hf O Hf O O Hf Hf Hf O Hf O O O Hf O O Hf Hf Hf O O O O O O Hf O O Hf O O O O O O O O O O Hf O O Hf Hf O O O O O O O La O La O Sn Sn O Sn Sn Sn O O O O O O Sn O O O", "tags": "00001001110001000001110011011001110110111000011011000011100110111100100022121212221221212222211121112112212222112212212112211122222111111211111111111111111111111111111", "positions_angstrom": [[8.664, 9.329, 6.055], [10.185, 8.838, 5.994], [7.684, 6.596, 5.908], [7.259, 2.282, 8.334], [7.708, 7.924, 11.515], [2.057, 10.131, 5.976], [5.978, 1.662, 7.54], [2.638, 5.669, 11.145], [4.53, 7.445, 11.702], [2.796, 2.396, 8.898], [9.453, 3.037, 5.062], [3.985, 9.291, 7.452], [4.941, 5.082, 6.082], [10.07, 10.39, 9.514], [10.035, 4.465, 7.31], [1.264, 8.725, 8.04], [8.048, 9.364, 7.575], [1.68, 3.224, 8.108], [7.469, 8.053, 8.375], [3.833, 9.847, 12.313], [3.56, 7.334, 9.307], [2.224, 9.924, 12.049], [6.226, 5.941, 5.565], [8.746, 0.332, 5.445], [5.266, 4.344, 8.988], [3.941, 6.415, 10.603], [8.416, 2.32, 7.219], [9.162, 0.973, 10.36], [4.202, 3.138, 9.097], [5.539, 1.998, 5.995], [4.389, 0.881, 5.724], [0.39, 6.251, 12.428], [0.339, 7.918, 10.286], [7.822, 1.363, 9.532], [3.386, 0.126, 6.766], [2.105, 2.325, 10.373], [0.533, 4.577, 9.816], [2.026, 5.938, 5.929], [7.545, 4.135, 16.457], [4.979, 9.002, 11.542], [6.764, 3.72, 8.909], [6.88, 1.986, 5.072], [7.811, 8.13, 5.307], [4.512, 8.522, 8.753], [0.859, 4.606, 8.224], [10.005, 2.321, 10.664], [0.807, 3.246, 10.771], [1.22, 8.806, 6.418], [1.739, 5.335, 12.46], [5.082, 5.329, 10.247], [9.922, 4.499, 5.682], [8.8, 5.603, 5.286], [1.813, 5.718, 7.53], [5.887, 7.891, 8.234], [0.164, 7.742, 11.889], [1.103, 3.822, 12.274], [7.174, 6.506, 12.013], [4.932, 5.23, 7.685], [3.539, 5.602, 5.463], [1.942, 9.969, 10.441], [3.077, 1.155, 19.991], [0.9, 5.006, 5.165], [4.883, 9.494, 9.995], [0.77, 9.274, 9.504], [7.916, 8.028, 9.913], [9.149, 8.224, 12.225], [4.967, 3.49, 5.771], [1.839, 7.519, 5.676], [8.704, 0.39, 11.776], [8.409, 1.913, 5.648], [7.998, 6.759, 7.523], [3.024, 1.074, 8.009], [6.012, 4.735, 22.183], [7.123, 2.985, 21.893], [4.195, 9.922, 19.589], [9.845, 9.983, 21.695], [8.393, 6.67, 14.675], [7.454, 1.236, 23.707], [7.024, 8.749, 16.18], [4.645, 1.233, 23.659], [9.844, 2.978, 21.691], [3.347, 9.982, 23.282], [5.779, 8.282, 20.036], [1.875, 9.982, 21.89], [7.125, 9.988, 21.893], [1.838, 4.677, 18.106], [0.76, 1.232, 22.172], [5.648, 1.141, 20.016], [0.762, 8.233, 22.175], [2.203, 8.234, 23.705], [2.202, 1.235, 23.698], [8.599, 2.983, 23.28], [0.762, 4.731, 22.173], [6.652, 1.234, 18.287], [5.504, 3.019, 18.173], [3.007, -0.277, 17.949], [6.012, 8.237, 22.181], [1.764, 4.42, 16.029], [9.806, 6.626, 19.48], [8.943, 7.606, 17.621], [4.596, 9.986, 21.699], [4.567, 6.436, 19.531], [9.727, 3.199, 19.601], [8.599, 9.985, 23.282], [7.456, 4.734, 23.709], [9.73, 9.806, 19.606], [9.897, 1.234, 23.651], [4.646, 4.734, 23.658], [1.874, 6.483, 21.891], [6.009, 1.236, 22.182], [5.145, 6.448, 14.882], [8.452, 8.145, 19.93], [3.348, 6.482, 23.283], [3.345, 2.983, 23.282], [9.008, 8.192, 15.685], [9.842, 6.482, 21.691], [4.646, 8.232, 23.655], [0.539, 8.241, 20.003], [2.202, 4.732, 23.704], [6.146, 0.068, 14.008], [6.166, 6.453, 18.182], [8.602, 6.483, 23.283], [7.456, 8.239, 23.708], [0.355, -0.437, 18.0], [4.144, 2.92, 19.658], [5.774, 4.705, 20.096], [4.594, 6.483, 21.698], [9.897, 4.731, 23.648], [4.594, 2.983, 21.7], [1.874, 2.984, 21.886], [9.898, 8.228, 23.651], [1.193, 1.253, 16.031], [0.206, 1.303, 19.929], [8.048, -0.204, 18.586], [3.352, 8.042, 19.456], [7.094, 8.357, 18.378], [0.559, 4.721, 20.028], [7.124, 6.486, 21.898], [5.424, 9.952, 15.737], [6.931, 4.514, 18.328], [3.462, 9.564, 15.362], [9.232, 9.905, 14.646], [6.659, 4.054, 13.518], [3.267, 4.822, 19.625], [6.563, 9.041, 11.957], [7.992, 2.594, 18.845], [5.544, 9.858, 17.946], [1.955, 8.142, 17.549], [4.57, 3.456, 15.426], [-0.073, 3.155, 15.515], [8.592, 4.994, 19.339], [6.489, 3.014, 15.192], [8.017, 0.457, 13.587], [1.38, 8.603, 12.571], [1.628, 1.137, 18.219], [3.634, 5.176, 15.419], [6.744, 5.954, 13.855], [0.65, 8.487, 15.548], [1.658, 0.513, 13.126], [2.614, 5.544, 13.752], [6.199, 1.272, 16.288], [3.375, 6.019, 17.325], [0.621, 6.277, 17.988], [1.569, -0.356, 14.926], [8.307, 2.158, 14.552], [0.173, 3.172, 17.836], [2.713, 2.801, 18.157]]}, "run_times": ["melt and quench of 2 cells with the learned potential PET-MAD, 64 runs (167 atoms): 2,199 to 6,487 s each on 4 vCPUs (AMD EPYC, Intel Xeon).", "r²SCAN relaxation, 127 runs (167 atoms): 126 to 1,233 s each on 16 vCPUs (AMD EPYC, Intel Xeon).", "HSE06 single point, 4 runs (167 atoms): 661 to 1,401 s each on 16 vCPUs (AMD EPYC, Intel Xeon)."]}